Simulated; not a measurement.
{"formula": "Si(NH2)2F2", "space_group": "C2/m", "property": "spin–orbit splittings at the band edges", "method": {"name": "r²SCAN with spin–orbit coupling", "program": "dft", "known_error": "In our tests on 11 semiconductors with no atom heavier than tellurium, r²SCAN's split-off energies were typically 5% under the measured ones (in Carrier and Wei, arXiv:cond-mat/0403409), while its gaps are usually too narrow, and its spin splittings have had only one test against measurement (Sakano et al., arXiv:1205.3005)."}, "notes": ["The bands, and so the gap, were made self-consistent with spin–orbit coupling, with no atom moved.", "The crystal has an inversion, which with time reversal keeps every level twofold, so no band's spins are split.", "Coordinates of k are in the reciprocal axes of the conventional cell.", "The remaining notes are on the crystal's structure and ground state.", "The gap in r²SCAN+rVV10 is typically 20 to 30% too narrow, by our tests."], "values": {"r²SCAN_gap_without_the_coupling_eV": 6.45, "r²SCAN_gap_with_the_coupling_eV": 6.45, "valence_top_at": "zone-boundary point k = (1, 0, 0)", "conduction_bottom_at": "Γ", "valence_spin_splitting_meV": 0, "valence_spin_splitting_coefficient_α_eV_Å": 0, "conduction_spin_splitting_meV": 0, "conduction_spin_splitting_coefficient_α_eV_Å": 0}, "structure": {"cell": {"a": 10.153, "b": 2.832, "c": 4.842, "beta": 106.04}, "sites": [["Si", "2a", 0, 0, 0], ["N", "4i", 0.3983, 0, 0.785], ["H", "4i", 0.2988, 0, 0.7913], ["H", "4i", 0.3987, 0, 0.5751], ["F", "4i", 0.1059, 0, 0.7838]], "relaxed_in": "r²SCAN+rVV10", "starting_structure": "a calculated one from the Open Quantum Materials Database"}, "ground_state": {"method": "r²SCAN+rVV10", "program": "dft", "energy_above_hull_meV_per_atom": 0, "magnetic_order": "none"}, "notes_on_the_results": {"notes": ["Without the coupling, neither edge is a threefold level that lies clear of the other bands, so no split-off energy is given."]}, "run_times": {"this_property": ["r²SCAN single point, 2 runs (9 atoms): 6 s (128 k-points) and 15 s (600 k-points) on 4 vCPUs (Intel Xeon).", "r²SCAN single point with band energies, 2 runs (9 atoms, 128 k-points): 8 s (bands at 20 k-points) and 11 s (bands at 279 k-points) on 4 vCPUs (Intel Xeon).", "r²SCAN+SOC single point with band energies (9 atoms, 128 k-points, with a search for the band edges over many further k-points): 7 s on 16 vCPUs (Intel Xeon).", "Together these used 4.5 vCPU-minutes."]}}